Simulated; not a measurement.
{"formula": "Tl2CuBrCl3", "space_group": "Immm", "property": "band gap", "method": {"name": "HSE06, without phonons or spin–orbit coupling", "program": "dft", "known_error": "In our tests on 44 magnetic insulators of 3d metals, HSE06 missed the measured gap, mostly an edge of absorption, by 0.7 eV on average, and was usually too wide."}, "notes": ["Whether the gap is direct is judged in the zone of the magnetic cell, which is 4 times as large as the crystal's primitive cell and folds its bands.", "Spin–orbit coupling, which is left out, may narrow or close this gap.", "In our tests on 202 insulators with thallium, it took 0.15 eV off the gap in the median, and up to 1.0.", "HSE06 with spin–orbit coupling isn't set up here for magnets.", "The remaining notes are on the crystal's structure and ground state.", "r²SCAN binds monovalent Cu in halides too weakly against divalent Cu and the metal, by 0.3 to 0.5 eV for each Cu atom in our tests against measurement. So it makes the real CuCl, CuBr and CuI unstable, and halides with less Cu too stable.", "Without a U, r²SCAN+rVV10 can turn an insulating oxide or halide with moments into a metal.", "r²SCAN+rVV10 can give a metal moments that are too large, or that the real one lacks, and can choose the wrong order."], "caution": "The crystal's structure or ground state is in some doubt; see the notes after the results.", "values": {"band_gap_eV": 0.21, "gap_type": "indirect", "least_direct_gap_eV": 0.72, "band_gap_with_spin_orbit_eV": null, "sizes_of_the_largest_moments_within_atomic_spheres_μB": {"Cu": 0.66}}, "structure": {"cell": {"a": 4.87, "b": 5.079, "c": 15.304}, "sites": [["Tl", "4i", 0, 0, 0.3573], ["Cu", "2a", 0, 0, 0], ["Br", "2d", 0.5, 0, 0.5], ["Cl", "2b", 0, 0.5, 0.5], ["Cl", "4i", 0, 0, 0.1534]], "relaxed_in": "r²SCAN+rVV10", "starting_structure": "a calculated one from the Alexandria database"}, "ground_state": {"method": "r²SCAN+rVV10", "program": "dft", "energy_above_hull_meV_per_atom": 39, "band_gap_eV": 0.0, "band_gap_with_spin_orbit_eV": 0.0, "magnetic_order": "antiferromagnetic", "kind_of_order_is_decided_in_this_method": false}, "notes_on_the_results": {"notes": ["The remaining notes are on the crystal's structure and ground state.", "The magnetic order is undecided, since the lowest states are too close to rank with confidence."]}, "run_times": {"this_property": ["HSE06 single point with band energies, 3 runs (28 atoms, 18 k-points, spin-polarised): from 63 s (bands at 5 k-points) to 1.9 min (bands at 3 k-points) on 32 vCPUs (Intel Xeon), summing to 4.1 min.", "PBEsol+U single point, 2 runs (28 atoms, 9 k-points, spin-polarised): 22 to 24 s each on 4 vCPUs (Intel Xeon).", "PBEsol+U search for the lowest filling of the orbitals (28 atoms, 9 k-points, spin-polarised, light settings): 26 s on 4 vCPUs (Intel Xeon).", "Together these used 2.2 vCPU-hours."]}}